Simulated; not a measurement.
{"formula": "SrLa2Fe2O7", "space_group": "I4mm", "property": "infrared spectrum", "method": {"name": "r²SCAN+U (U = 2.5 eV on Fe), from the harmonic vibrations at Γ and the Born charges, with those charges from Berry phases, and with the electronic permittivity in HSE06", "program": "dft", "known_error": "In our tests of r²SCAN on 200 measured infrared and Raman lines of 41 crystals, half of the frequencies were within 1.6% and nine in ten within 7%, soft ones worst, but no intensity was compared with a measurement; none of those tests was on a magnet."}, "notes": ["In our tests HSE06's electronic permittivity was 5% below the measured one in MnO, and 7 to 25% below PBEsol+U's in four oxides.", "By symmetry, the optical modes are 2B1, seen in Raman spectra alone; and 9A1 + 11E, seen in both Raman and infrared spectra.", "Only a few kinds of bond are examined in naming a mode's motion, so it may also stretch others.", "The magnetic order has less symmetry than the atoms, and the modes are averaged over its domains, so any splitting that it causes is left out.", "The lines are at their harmonic, transverse frequencies. Stability away from Γ wasn't calculated. Intensities are areas, averaged over directions and for a mole of the formula as it's written. A relative one has the largest as 100, and is null where symmetry forbids the line. Brackets give the direction of the field that is absorbed. Only the main shares of the kinetic energy are given.", "The remaining notes are on the crystal's structure and ground state.", "In our tests on oxides, the gap in r²SCAN with a U missed measured ones by 0.5 eV on average, and was about as often too wide as too narrow.", "r²SCAN+U can choose the wrong magnetic order, or give one to a crystal that really has none."], "caution": "Some of these results are doubtful; see the notes after them.", "structure": {"cell": {"a": 3.905, "c": 20.406}, "sites": [["Sr", "2a", 0, 0, 0], ["La", "2a", 0, 0, 0.177], ["La", "2a", 0, 0, 0.3654], ["Fe", "2a", 0, 0, 0.5821], ["Fe", "2a", 0, 0, 0.7787], ["O", "2a", 0, 0, 0.4805], ["O", "2a", 0, 0, 0.683], ["O", "2a", 0, 0, 0.882], ["O", "4b", 0, 0.5, 0.0903], ["O", "4b", 0, 0.5, 0.2815]], "relaxed_in": "r²SCAN+U (U = 2.5 eV on Fe)", "starting_structure": "a calculated one from the Materials Project"}, "values": {"infrared_active_lines": 20, "strongest_line_cm-1": 263, "its_intensity_km_per_mol": 2405, "total_intensity_km_per_mol": 12279, "highest_polar_longitudinal_frequency_cm-1": 717, "lines": [{"frequency_cm-1": 40, "symmetry": "E (⊥ c)", "relative_intensity": 14, "raman_active": true, "kinetic_energy": "La 89%"}, {"frequency_cm-1": 74, "symmetry": "E (⊥ c)", "relative_intensity": 38, "raman_active": true, "kinetic_energy": "La 47%, O 24%, Sr 22%"}, {"frequency_cm-1": 110, "symmetry": "E (⊥ c)", "relative_intensity": 54, "raman_active": true, "kinetic_energy": "Sr 43%, O 40%, Fe 15%"}, {"frequency_cm-1": 150, "symmetry": "A1 (∥ c)", "relative_intensity": 27, "raman_active": true, "kinetic_energy": "La 71%, O 23%"}, {"frequency_cm-1": 156, "symmetry": "E (⊥ c)", "relative_intensity": 7, "raman_active": true, "kinetic_energy": "O 50%, Fe 33%, Sr 16%"}, {"frequency_cm-1": 179, "symmetry": "A1 (∥ c)", "relative_intensity": 15, "raman_active": true, "kinetic_energy": "La 32%, Fe 27%, O 21%"}, {"frequency_cm-1": 193, "symmetry": "E (⊥ c)", "relative_intensity": 0, "raman_active": true, "kinetic_energy": "O 81%"}, {"frequency_cm-1": 197, "symmetry": "A1 (∥ c)", "relative_intensity": 5, "raman_active": true, "kinetic_energy": "Sr 59%, La 35%"}, {"frequency_cm-1": 217, "symmetry": "A1 (∥ c)", "relative_intensity": 5, "raman_active": true, "kinetic_energy": "Fe 77%, O 16%"}, {"frequency_cm-1": 218, "symmetry": "B1", "relative_intensity": null, "raman_active": true, "kinetic_energy": "O 100%"}, {"frequency_cm-1": 230, "symmetry": "E (⊥ c)", "relative_intensity": 4, "raman_active": true, "kinetic_energy": "O 96%"}, {"frequency_cm-1": 243, "symmetry": "E (⊥ c)", "relative_intensity": 0, "raman_active": true, "kinetic_energy": "O 91%"}, {"frequency_cm-1": 261, "symmetry": "B1", "relative_intensity": null, "raman_active": true, "kinetic_energy": "O 100%"}, {"frequency_cm-1": 263, "symmetry": "A1 (∥ c)", "relative_intensity": 100, "raman_active": true, "kinetic_energy": "Fe 48%, O 47%", "motion": "stretches Fe–O"}, {"frequency_cm-1": 282, "symmetry": "E (⊥ c)", "relative_intensity": 46, "raman_active": true, "kinetic_energy": "O 52%, Fe 47%"}, {"frequency_cm-1": 289, "symmetry": "E (⊥ c)", "relative_intensity": 86, "raman_active": true, "kinetic_energy": "O 52%, Fe 47%"}, {"frequency_cm-1": 456, "symmetry": "A1 (∥ c)", "relative_intensity": 0, "raman_active": true, "kinetic_energy": "O 91%"}, {"frequency_cm-1": 498, "symmetry": "A1 (∥ c)", "relative_intensity": 0, "raman_active": true, "kinetic_energy": "O 86%", "motion": "stretches Fe–O"}, {"frequency_cm-1": 516, "symmetry": "A1 (∥ c)", "relative_intensity": 21, "raman_active": true, "kinetic_energy": "O 97%", "motion": "stretches Fe–O"}, {"frequency_cm-1": 618, "symmetry": "E (⊥ c)", "relative_intensity": 34, "raman_active": true, "kinetic_energy": "O 93%", "motion": "stretches Fe–O"}, {"frequency_cm-1": 634, "symmetry": "E (⊥ c)", "relative_intensity": 52, "raman_active": true, "kinetic_energy": "O 92%", "motion": "stretches Fe–O"}, {"frequency_cm-1": 634, "symmetry": "A1 (∥ c)", "relative_intensity": 2, "raman_active": true, "kinetic_energy": "O 94%", "motion": "stretches Fe–O"}]}, "ground_state": {"method": "r²SCAN+U", "program": "dft", "energy_above_hull_meV_per_atom": 31, "magnetic_order": "antiferromagnetic"}, "notes_on_the_results": {"notes": ["The second strongest line, at 289 cm⁻¹, is 86% as strong as the strongest, so a small error could make them change places.", "The Born charges, as means over directions and each element's atoms, are 2.55 for Sr, 4.23 for La, 3.85 for Fe and −2.67 for O. A line's dipole needn't follow from the mean Born charges, since their principal values run from −4.50 to −1.86 for O."]}, "run_times": {"this_property": ["r²SCAN+U finite-difference Γ-point phonons with their ground state (24 atoms, 48 k-points, spin-polarised): 12 min on 16 vCPUs (Intel Xeon).", "r²SCAN+U single point with Berry-phase polarisation, 31 runs (24 atoms, 6×6×6 k-mesh, spin-polarised): 34 s to 2.6 min each on 16 vCPUs, summing to 44 min.", "HSE06 single point (24 atoms, 24 k-points, spin-polarised): 90 s on 16 vCPUs (Intel Xeon).", "HSE06 DFPT permittivity and Born charges with their ground state (24 atoms, 24 k-points, further k-points of its own for the field's response, spin-polarised): 4.2 min on 32 vCPUs (AMD EPYC).", "Together these used 18 vCPU-hours."]}}